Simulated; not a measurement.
{"formula": "CaRh3Zn2", "space_group": "P6/mmm", "property": "Bader charges", "method": {"name": "r²SCAN, with Bader's analysis of the density", "program": "our DFT code", "known_error": "In our tests on over 100 crystals, our DFT code's and VASP's mean charges of an element differed by 0.01 e in the median, and by about 0.3 e at most, in perchlorates, where our DFT code's match a calculation with all the electrons."}, "notes": ["A Bader charge is not an oxidation state: in a salt it's usually smaller, and in an alloy it also counts how the atoms share the space.", "Our own script averages the atoms' charges, and gives any maximum of the density on a bond between two like atoms of a non-metal or metalloid to those atoms.", "Electrons between the atoms, as in an electride, count as an atom's unless the density has a maximum there."], "structure": {"cell": {"a": 5.404, "c": 3.984}, "sites": [["Ca", "1a", 0, 0, 0], ["Rh", "3g", 0.5, 0, 0.5], ["Zn", "2c", "1/3", "2/3", 0]], "relaxed_in": "r²SCAN", "starting_structure": "a calculated one from the Open Quantum Materials Database"}, "values": {"mean_charges_e": {"Ca": 1.45, "Rh": -0.63, "Zn": 0.23}, "mean_basin_volumes_Å3": {"Ca": 13.7, "Rh": 20.3, "Zn": 13.1}}, "ground_state": {"method": "r²SCAN", "program": "our DFT code", "energy_above_hull_meV_per_atom": 84, "magnetic_order": "none"}, "run_times": {"this_property": ["Our DFT code, r²SCAN single point with Bader charges (6 atoms, 1,053 k-points): 13 s on 4 vCPUs (Intel Xeon)."]}}